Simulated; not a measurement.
{"formula": "CeAgSi2", "space_group": "Cmcm", "property": "magnetic moments under pressure", "method": {"name": "r²SCAN, from cells of slightly less and more volume with the shape and atoms relaxed, at 0 K", "program": "dft", "known_error": "In our tests of r²SCAN on three strongly magnetic metals, the net moment's fall with pressure was within 12% of the measured one in two of them, but three times too small in YFe₂, and in 29 crystals whose d ln m/d ln V was 1 or more, another meta-GGA found no magnetic order in half, and typically differed by a factor of two in the rest."}, "notes": ["The remaining notes are on the crystal's structure and ground state.", "r²SCAN leaves the 4f electron of trivalent Ce at the Fermi level, which can make an insulator a metal. A partly filled 4f shell has several states in r²SCAN, and a calculation can end in one that is up to 0.1 eV per atom above the lowest.", "r²SCAN can give a metal moments that are too large, or that the real one lacks, and can choose the wrong order."], "caution": "Some of these results are doubtful; see the notes after them.", "values": {"log_moment_slope_with_log_volume": 1.05, "hydrostatic_bulk_modulus_GPa": 89.3}, "structure": {"cell": {"a": 4.239, "b": 17.54, "c": 4.244}, "sites": [["Ce", "4c", 0, 0.0976, 0.25], ["Ag", "4c", 0, 0.7518, 0.25], ["Si", "4c", 0, 0.3357, 0.25], ["Si", "4c", 0, 0.4676, 0.25]], "relaxed_in": "r²SCAN", "starting_structure": "a calculated one from the Materials Project"}, "ground_state": {"method": "r²SCAN", "program": "dft", "energy_above_hull_meV_per_atom": 0, "magnetic_order": "antiferromagnetic"}, "notes_on_the_results": {"notes": ["With 2% less and more volume (steps of 0.02 in ln V), and the shape and atoms relaxed, in the same magnetic order, the pressure changes by +1.87 and −1.70 GPa, which is a bulk modulus of 89.3 GPa. Each 1% of volume changes a by 0.41%, b by 0.22% and c by 0.37%.", "The integral of the spin density's size, which is 0.25 μB per atom, changes by −2.17% when squeezed and by +2.03% when stretched, so d ln m/d ln V is 1.05.", "Its elastic constants didn't settle whether the structure is mechanically stable, and these results are for it with its symmetry kept."]}, "run_times": {"this_property": ["r²SCAN relaxation in a fixed cell, 7 runs (16 atoms, 294 k-points, spin-polarised): from 2.3 min (1 step) to 6.0 min (6 steps) on 16 vCPUs (AMD EPYC), summing to 28 min."]}}